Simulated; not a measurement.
{"formula": "PuH2I3", "space_group": "P-1", "property": "magnetic ground state among collinear orders", "method": {"name": "r²SCAN+rVV10", "program": "dft", "known_error": "On compounds of Ce, Yb and the actinides in our tests, it told rightly whether a magnet has a net moment or is an antiferromagnet in 29 of 41, and gave moments to 30 of 43 that have no magnetic order."}, "notes": ["The moments are spins alone, and a site's is that within a sphere whose radius is about 0.4 of its atom's shortest bond.", "A label such as Pu2 counts that element's sites, in the structure's order.", "The values with spin–orbit coupling rest on a further run, with no atom moved and the spins started along c. All the others leave it out. A small change in an actinide's spin doesn't show that the coupling matters little.", "A partly filled 5f shell has several states in r²SCAN, and a calculation can end in one that is up to 0.1 eV per atom above the lowest, with another gap and another ranking of the magnetic orders.", "The moments on plutonium are the spins alone, without the orbital moment, which opposes the spin and is usually as large or larger. The real moments on plutonium, and their order, may be quite different, or they may vanish. With five 5f electrons plutonium's real moment is about 1 μB at most, and with six it is zero, so a larger spin here doesn't mean a larger real moment.", "r²SCAN puts the filled 5f levels of plutonium too high and the empty ones too low, so the real gap may be much wider than r²SCAN's, as it was by 1.5 to 2 eV in our tests of three dioxides.", "With spin–orbit coupling a gap in r²SCAN+rVV10 is usually too narrow, so it needn't be nearer the real one than the gap without."], "caution": "Some of these results are doubtful; see the notes after them.", "structure": {"cell": {"a": 7.957, "b": 8.042, "c": 9.241, "alpha": 98.44, "beta": 126.5, "gamma": 105.71}, "sites": [["Pu", "1a", 0, 0, 0], ["Pu", "1d", 0.5, 0, 0], ["H", "2i", -0.0674, 0.3781, 0.6251], ["H", "2i", 0.0312, 0.3891, 0.7254], ["I", "2i", -0.0352, 0.8405, 0.6513], ["I", "2i", 0.3255, 0.8085, 0.1858], ["I", "2i", 0.4503, 0.3353, 0.1573]], "relaxed_in": "r²SCAN+rVV10", "starting_structure": "a calculated one from the Alexandria database"}, "values": {"magnetic_order": "ferromagnetic", "kind_of_order_is_decided_in_this_method": false, "net_moment_μB_per_formula_unit": 5.0, "magnetisation_T": 0.28, "site_moments_μB": {"Pu2": 4.94, "Pu1": 4.94, "I1": -0.06, "I3": -0.06, "I2": -0.06}, "with_spin_orbit": {"sizes_of_spin_moments_μB": {"Pu": 4.77}, "net_spin_moment_μB_per_formula_unit": 4.87}, "without_it_on_the_same_k_points": {"sizes_of_spin_moments_μB": {"Pu": 4.94}, "net_spin_moment_μB_per_formula_unit": 5.0}, "list_of_orders": [{"order": "spins opposed in none of the Pu1–Pu2 pairs at 3.98 Å, all at 7.58 Å and all at 7.95 Å", "energy_meV_per_magnetic_atom": -0.2}, {"order": "parallel spins", "energy_meV_per_magnetic_atom": 0}, {"order": "spins opposed in none of the Pu1–Pu2 pairs at 3.98 Å, none at 7.58 Å and all at 7.95 Å", "energy_meV_per_magnetic_atom": 0.3}, {"order": "spins opposed in none of the Pu1–Pu2 pairs at 3.98 Å, all at 7.58 Å and none at 7.95 Å", "energy_meV_per_magnetic_atom": 0.6}, {"order": "spins opposed in all of the Pu1–Pu2 pairs at 3.98 Å, all at 7.58 Å and all at 7.95 Å", "energy_meV_per_magnetic_atom": 9.3}]}, "ground_state": {"method": "r²SCAN+rVV10", "program": "dft", "energy_above_hull_meV_per_atom": 50}, "notes_on_the_results": {"notes": ["By their coarse meshes of k-points, the list's energies can be several meV off.", "The crystal's relaxation moved far from the starting structure.", "The magnetic order is undecided, since the lowest states are too close to rank with confidence. One of them has opposed spins and no net moment, and the values are for another.", "No state is clearly lower than this one, of those found from ten collinear starts. The list's distances and energies, per Pu, are from rougher runs with fewer k-points, on the structure relaxed from parallel spins. With the full k-points, and relaxed only where that promised a gain, the best other state lies 0.1 meV per Pu lower. That is so slight that parallel spins are shown by convention. In the rougher runs, an opposed order at +3.8 meV per Pu has a gap in r²SCAN+rVV10 that is 0.09 eV wider than parallel spins'. The list leaves out further states, from +3.8 up."]}}